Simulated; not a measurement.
{"formula": "Sr2NbWN5", "space_group": "Cmc2_1", "property": "infrared spectrum", "method": {"name": "r²SCAN, from the harmonic vibrations at Γ and the Born charges", "program": "dft", "known_error": "In our tests of r²SCAN on 200 measured infrared and Raman lines of 41 crystals, half of the frequencies were within 1.6% and nine in ten within 7%, soft ones worst, but no intensity was compared with a measurement."}, "notes": ["By symmetry, the optical modes are 9A2, seen in Raman spectra alone; and 17A1 + 8B1 + 17B2, seen in both Raman and infrared spectra.", "Only a few kinds of bond are examined in naming a mode's motion, so it may also stretch others.", "The lines are at their harmonic, transverse frequencies. Stability away from Γ wasn't calculated. Intensities are areas, averaged over directions and for a mole of the formula as it's written. A relative one has the largest as 100, and is null where symmetry forbids the line. Brackets give the direction of the field that is absorbed. Only the main shares of the kinetic energy are given.", "The values leave out spin–orbit coupling.", "The remaining notes are on the crystal's structure and ground state.", "The gap in r²SCAN is typically 20 to 30% too narrow, by our tests."], "values": {"infrared_active_lines": 42, "strongest_line_cm-1": 702, "its_intensity_km_per_mol": 2511, "total_intensity_km_per_mol": 12068, "highest_polar_longitudinal_frequency_cm-1": 951, "lines": [{"frequency_cm-1": 59, "symmetry": "A2", "relative_intensity": null, "raman_active": true, "kinetic_energy": "W 34%, Sr 29%, Nb 26%"}, {"frequency_cm-1": 63, "symmetry": "A1 (∥ c)", "relative_intensity": 0, "raman_active": true, "kinetic_energy": "W 49%, Sr 19%, Nb 16%"}, {"frequency_cm-1": 82, "symmetry": "A2", "relative_intensity": null, "raman_active": true, "kinetic_energy": "Sr 35%, W 29%, Nb 27%"}, {"frequency_cm-1": 89, "symmetry": "B1 (∥ a)", "relative_intensity": 16, "raman_active": true, "kinetic_energy": "Nb 39%, W 25%, Sr 24%"}, {"frequency_cm-1": 91, "symmetry": "A1 (∥ c)", "relative_intensity": 0, "raman_active": true, "kinetic_energy": "Sr 53%, W 22%, Nb 19%"}, {"frequency_cm-1": 101, "symmetry": "B2 (∥ b)", "relative_intensity": 0, "raman_active": true, "kinetic_energy": "W 71%, N 16%"}, {"frequency_cm-1": 103, "symmetry": "A1 (∥ c)", "relative_intensity": 0, "raman_active": true, "kinetic_energy": "Sr 73%, W 17%"}, {"frequency_cm-1": 108, "symmetry": "B2 (∥ b)", "relative_intensity": 0, "raman_active": true, "kinetic_energy": "Sr 88%"}, {"frequency_cm-1": 111, "symmetry": "A2", "relative_intensity": null, "raman_active": true, "kinetic_energy": "Sr 69%"}, {"frequency_cm-1": 114, "symmetry": "B1 (∥ a)", "relative_intensity": 3, "raman_active": true, "kinetic_energy": "Sr 80%"}, {"frequency_cm-1": 118, "symmetry": "B2 (∥ b)", "relative_intensity": 2, "raman_active": true, "kinetic_energy": "Sr 52%, W 24%, Nb 17%"}, {"frequency_cm-1": 120, "symmetry": "A2", "relative_intensity": null, "raman_active": true, "kinetic_energy": "Sr 64%, Nb 29%"}, {"frequency_cm-1": 125, "symmetry": "B1 (∥ a)", "relative_intensity": 0, "raman_active": true, "kinetic_energy": "Sr 60%, Nb 29%"}, {"frequency_cm-1": 144, "symmetry": "A1 (∥ c)", "relative_intensity": 0, "raman_active": true, "kinetic_energy": "Sr 73%"}, {"frequency_cm-1": 145, "symmetry": "B2 (∥ b)", "relative_intensity": 1, "raman_active": true, "kinetic_energy": "Sr 37%, Nb 27%, W 21%"}, {"frequency_cm-1": 152, "symmetry": "B2 (∥ b)", "relative_intensity": 0, "raman_active": true, "kinetic_energy": "Sr 78%, Nb 16%"}, {"frequency_cm-1": 156, "symmetry": "A1 (∥ c)", "relative_intensity": 5, "raman_active": true, "kinetic_energy": "Sr 49%, W 23%, Nb 18%"}, {"frequency_cm-1": 182, "symmetry": "B2 (∥ b)", "relative_intensity": 5, "raman_active": true, "kinetic_energy": "Nb 49%, Sr 36%"}, {"frequency_cm-1": 191, "symmetry": "A1 (∥ c)", "relative_intensity": 5, "raman_active": true, "kinetic_energy": "Sr 41%, Nb 37%, N 19%"}, {"frequency_cm-1": 206, "symmetry": "A1 (∥ c)", "relative_intensity": 0, "raman_active": true, "kinetic_energy": "Sr 47%, Nb 29%, N 23%"}, {"frequency_cm-1": 228, "symmetry": "B2 (∥ b)", "relative_intensity": 1, "raman_active": true, "kinetic_energy": "Sr 57%, Nb 22%, N 17%"}, {"frequency_cm-1": 257, "symmetry": "B1 (∥ a)", "relative_intensity": 53, "raman_active": true, "kinetic_energy": "N 91%"}, {"frequency_cm-1": 265, "symmetry": "A1 (∥ c)", "relative_intensity": 0, "raman_active": true, "kinetic_energy": "N 80%"}, {"frequency_cm-1": 266, "symmetry": "A2", "relative_intensity": null, "raman_active": true, "kinetic_energy": "N 90%"}, {"frequency_cm-1": 275, "symmetry": "B2 (∥ b)", "relative_intensity": 2, "raman_active": true, "kinetic_energy": "N 83%"}, {"frequency_cm-1": 313, "symmetry": "A1 (∥ c)", "relative_intensity": 4, "raman_active": true, "kinetic_energy": "N 86%"}, {"frequency_cm-1": 328, "symmetry": "B2 (∥ b)", "relative_intensity": 4, "raman_active": true, "kinetic_energy": "N 90%"}, {"frequency_cm-1": 337, "symmetry": "A2", "relative_intensity": null, "raman_active": true, "kinetic_energy": "N 96%"}, {"frequency_cm-1": 339, "symmetry": "B1 (∥ a)", "relative_intensity": 12, "raman_active": true, "kinetic_energy": "N 95%"}, {"frequency_cm-1": 380, "symmetry": "A2", "relative_intensity": null, "raman_active": true, "kinetic_energy": "N 96%"}, {"frequency_cm-1": 381, "symmetry": "B1 (∥ a)", "relative_intensity": 14, "raman_active": true, "kinetic_energy": "N 95%"}, {"frequency_cm-1": 383, "symmetry": "A1 (∥ c)", "relative_intensity": 6, "raman_active": true, "kinetic_energy": "N 89%"}, {"frequency_cm-1": 390, "symmetry": "B2 (∥ b)", "relative_intensity": 27, "raman_active": true, "kinetic_energy": "N 94%"}, {"frequency_cm-1": 400, "symmetry": "A2", "relative_intensity": null, "raman_active": true, "kinetic_energy": "N 96%", "motion": "stretches Nb–N"}, {"frequency_cm-1": 404, "symmetry": "B1 (∥ a)", "relative_intensity": 67, "raman_active": true, "kinetic_energy": "N 97%", "motion": "stretches Nb–N"}, {"frequency_cm-1": 428, "symmetry": "A1 (∥ c)", "relative_intensity": 18, "raman_active": true, "kinetic_energy": "N 81%, Nb 16%"}, {"frequency_cm-1": 445, "symmetry": "B2 (∥ b)", "relative_intensity": 2, "raman_active": true, "kinetic_energy": "N 92%"}, {"frequency_cm-1": 489, "symmetry": "B2 (∥ b)", "relative_intensity": 1, "raman_active": true, "kinetic_energy": "N 89%"}, {"frequency_cm-1": 498, "symmetry": "A1 (∥ c)", "relative_intensity": 2, "raman_active": true, "kinetic_energy": "N 96%"}, {"frequency_cm-1": 571, "symmetry": "A1 (∥ c)", "relative_intensity": 13, "raman_active": true, "kinetic_energy": "N 94%", "motion": "stretches Nb–N"}, {"frequency_cm-1": 596, "symmetry": "B2 (∥ b)", "relative_intensity": 5, "raman_active": true, "kinetic_energy": "N 94%"}, {"frequency_cm-1": 614, "symmetry": "A1 (∥ c)", "relative_intensity": 8, "raman_active": true, "kinetic_energy": "N 92%"}, {"frequency_cm-1": 638, "symmetry": "B2 (∥ b)", "relative_intensity": 7, "raman_active": true, "kinetic_energy": "N 92%"}, {"frequency_cm-1": 701, "symmetry": "A2", "relative_intensity": null, "raman_active": true, "kinetic_energy": "N 93%", "motion": "stretches W–N"}, {"frequency_cm-1": 702, "symmetry": "B1 (∥ a)", "relative_intensity": 100, "raman_active": true, "kinetic_energy": "N 93%", "motion": "stretches W–N"}, {"frequency_cm-1": 774, "symmetry": "A1 (∥ c)", "relative_intensity": 2, "raman_active": true, "kinetic_energy": "N 91%", "motion": "stretches W–N"}, {"frequency_cm-1": 777, "symmetry": "B2 (∥ b)", "relative_intensity": 59, "raman_active": true, "kinetic_energy": "N 92%", "motion": "stretches W–N"}, {"frequency_cm-1": 840, "symmetry": "A1 (∥ c)", "relative_intensity": 0, "raman_active": true, "kinetic_energy": "N 91%", "motion": "stretches Nb–N"}, {"frequency_cm-1": 842, "symmetry": "B2 (∥ b)", "relative_intensity": 19, "raman_active": true, "kinetic_energy": "N 90%", "motion": "stretches Nb–N"}, {"frequency_cm-1": 926, "symmetry": "A1 (∥ c)", "relative_intensity": 15, "raman_active": true, "kinetic_energy": "N 95%", "motion": "stretches W–N"}, {"frequency_cm-1": 948, "symmetry": "B2 (∥ b)", "relative_intensity": 2, "raman_active": true, "kinetic_energy": "N 94%", "motion": "stretches W–N"}]}, "structure": {"cell": {"a": 3.335, "b": 14.776, "c": 11.016}, "sites": [["Sr", "4a", 0, 0.1086, 0], ["Sr", "4a", 0, 0.1392, 0.3519], ["Nb", "4a", 0, 0.219, 0.6348], ["W", "4a", 0, 0.4452, 0.234], ["N", "4a", 0, 0.0349, 0.6513], ["N", "4a", 0, 0.2889, 0.0277], ["N", "4a", 0, 0.3236, 0.2775], ["N", "4a", 0, 0.3397, 0.6684], ["N", "4a", 0, 0.4977, 0.8769]], "relaxed_in": "r²SCAN", "starting_structure": "a calculated one from the Alexandria database"}, "ground_state": {"method": "r²SCAN", "program": "dft", "energy_above_hull_meV_per_atom": 21, "magnetic_order": "none"}, "notes_on_the_results": {"notes": ["The Born charges, as means over directions and each element's atoms, are 2.62 for Sr, 4.60 for Nb, 4.18 for W and −2.80 for N. A line's dipole needn't follow from the mean Born charges, since their principal values run from 1.98 to 3.28 for Sr, from 2.45 to 7.64 for Nb, from 2.05 to 5.71 for W and from −6.12 to −1.29 for N."]}, "run_times": {"this_property": ["r²SCAN DFPT Γ-point phonons, permittivity and Born charges with their ground state (18 atoms, 81 k-points, further k-points of its own for the field's response): 2.2 min on 16 vCPUs (Intel Xeon)."]}}